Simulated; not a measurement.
{"formula": "InGaO3", "space_group": "P6_3/mmc", "property": "relaxed structure and ground state", "method": {"name": "SCAN", "program": "VASP 6.6.1", "in_general": "The crystal is relaxed with density functional theory in VASP, a plane-wave PAW code, using SCAN, a meta-GGA functional, with spin. DFT starts from a learned potential's guess (PET-MAD or PET-OMat) where that lies near the starting structure, and from the starting structure too where the guess goes far. A few collinear magnetic orders are tried wherever a moment survives, and the relaxation keeps the starting symmetry unless such an order lowers it. All this is at 0 K, for perfectly ordered crystals, without zero-point energy, spin–orbit coupling, a Hubbard U or long-range dispersion forces. VASP gives the energies, forces and stresses, and our own optimiser moves the atoms and the cell, with the stress corrected for the finite cutoff."}, "structure": {"cell": {"a": 3.319, "c": 12.031}, "sites": [["In", "2a", 0, 0, 0], ["Ga", "2c", "1/3", "2/3", 0.25], ["O", "2b", 0, 0, 0.25], ["O", "4f", "1/3", "2/3", 0.0873]], "relaxed_in": "SCAN", "starting_structure": "a measured one from the Crystallography Open Database", "before_relaxation": {"space_group": "P6_3/mmc", "cell": {"a": 3.31, "c": 12.039}, "sites": [["In", "2a", 0, 0, 0], ["Ga", "2c", "1/3", "2/3", 0.25], ["O", "2b", 0, 0, 0.25], ["O", "4f", "1/3", "2/3", 0.0861]]}}, "values": {"volume_Å3_per_atom": 11.48, "density_g_per_cm3": 6.73, "formation_energy_eV_per_atom": -1.944, "band_gap_eV": 2.13, "least_direct_gap_eV": 2.37, "magnetic_order": "none"}, "measured": ["Measured at an unlisted temperature: a = 3.310 Å and c = 12.039 Å (Shannon and Prewitt, Journal of Inorganic and Nuclear Chemistry 30, 1389, 1968; COD 4031807). The relaxed volume is 0.5% larger. In the measured cell, the relaxed fractional coordinates put every atom within 0.02 Å of its measured place."], "notes_on_the_results": {"notes": ["Relaxed InGaO₃: space group P6_3/mmc, 10 atoms in the primitive cell, 11.48 Å³ per atom, 6.73 g/cm³", "Neighbours: In has 6 O at 2.19 Å [InO₆ octahedron, angles 81 to 99°]. Ga has 5 O (3 at 1.92 and 2 at 1.96 Å) [GaO₅ trigonal bipyramid]. O1 has 3 Ga at 1.92 Å. O2 has 1 Ga at 1.96 Å and 3 In at 2.19 Å. The shortest In–In distance is 3.32 Å, Ga–Ga 3.32 Å and In–Ga 3.57 Å.", "Formation energy: −1.944 eV per atom, from tetragonal In (space group I4/mmm), α-Ga (space group Cmce) and O₂ molecules.", "Magnetism: no moments survive from a start with parallel spins.", "Band gap (SCAN): 2.13 eV, indirect, from a point near k = (0.25, 0, 0) to Γ. The least direct gap is 2.37 eV, at Γ. Here k is in the reciprocal axes of the conventional cell."]}, "run_times": {"this_calculation": ["VASP, SCAN single point, 2 runs (10 atoms): 14 min (243 k-points) and 19 min (72 k-points, spin-polarised, light settings) on 4 vCPUs (AMD EPYC).", "The learned potential PET-OMat, finite-difference Hessian to precondition DFT's relaxation (10 atoms): 9 s on 4 vCPUs (Intel Xeon).", "VASP, SCAN relaxation, with its SCF unconverged (10 atoms, 72 k-points): 27 min on 16 vCPUs (Intel Xeon).", "VASP, check of an input that wasn't run, unfinished: 2 s on 16 vCPUs (AMD EPYC).", "VASP, SCAN relaxation (10 atoms, 72 k-points, 3 steps): 49 min on 16 vCPUs (AMD EPYC).", "VASP, SCAN single point with band energies (10 atoms, 98 k-points, bands at 89 k-points): 13 min on 4 vCPUs (Intel Xeon).", "Together these used 23 vCPU-hours."]}}